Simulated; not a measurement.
{"material": "amorphous Sb₂₇As₁₇Te₅₀Se₆", "nominal_atomic_percent": {"As": 17.0, "Sb": 27.0, "Se": 6.0, "Te": 50.0}, "how_its_cells_were_made": "A learned potential (a NEP) cooled 6 melts of about 100 atoms (starting temperature 1200 K) at 0.7 K/ps, under 0.3 GPa, and another, PET-MAD, annealed them. VASP, in r²SCAN+rVV10 without spin, then relaxed each glass's atoms and volume at 0 K. The melts were cooled under a load, which was chosen to bring six trial glasses near their measured densities. So fast a quench leaves more disorder than a real glass has, and the composition may really crystallise or unmix.", "cell": "Number 3 of 6. One cell's values scatter about the glass's.", "atoms_in_the_cell": {"As": 17, "Sb": 27, "Se": 6, "Te": 50}, "structure": {"method": "A learned potential's quench, last relaxed in r²SCAN+rVV10 by our DFT code.", "cubic_cell_side_angstrom": 14.946, "positions_angstrom": {"As": [[2.51, 13.48, 13.79], [4.63, 6.08, 10.78], [2.82, 8.96, 6.89], [14.58, 10.9, 1.57], [14.28, 9.13, 13.03], [4.58, 11.36, 11.91], [3.1, 4.24, 10.16], [2.14, 11.0, 1.53], [0.31, 14.49, 13.34], [2.2, 11.92, 11.89], [3.69, 0.04, 12.19], [5.01, 10.39, 14.15], [4.75, 2.46, 9.39], [4.07, 13.0, 8.77], [2.37, 13.9, 10.39], [5.66, 13.54, 12.33], [1.91, 9.75, 3.66]], "Sb": [[11.32, 12.07, 11.32], [3.09, 6.24, 2.1], [12.13, 0.88, 9.52], [10.49, 2.82, 12.67], [8.67, 8.83, 7.43], [8.55, 9.33, 1.11], [7.33, 10.29, 10.91], [10.16, 6.52, 4.25], [8.07, 0.44, 0.71], [1.55, 12.11, 4.95], [5.9, 7.23, 4.8], [11.38, 12.95, 7.02], [6.14, 2.67, 12.74], [11.78, 9.41, 10.14], [14.73, 14.94, 6.63], [11.0, 10.73, 3.87], [0.17, 4.3, 11.48], [6.8, 0.6, 6.71], [7.79, 4.68, 7.3], [7.71, 4.86, 1.14], [5.4, 13.48, 3.54], [10.89, 14.78, 1.08], [13.75, 2.47, 14.66], [9.4, 2.4, 3.89], [2.84, 1.94, 3.85], [0.8, 6.92, 8.01], [12.94, 4.16, 7.74]], "Se": [[9.14, 2.21, 6.46], [10.56, 0.03, 3.68], [2.27, 4.76, 7.99], [9.02, 8.42, 10.09], [6.84, 3.31, 10.16], [7.62, 5.08, 4.62]], "Te": [[13.57, 6.28, 9.74], [3.46, 5.8, 4.83], [4.19, 5.35, 13.29], [14.63, 10.01, 10.59], [6.4, 8.5, 12.96], [14.03, 8.29, 1.48], [12.28, 1.29, 6.5], [14.67, 2.26, 9.22], [4.28, 10.16, 4.95], [6.8, 11.25, 7.24], [10.53, 3.31, 9.77], [10.94, 2.67, 0.82], [7.8, 4.93, 13.26], [8.31, 12.98, 5.66], [3.94, 9.81, 9.17], [12.26, 0.62, 12.58], [0.76, 10.58, 7.2], [2.69, 9.21, 14.62], [6.26, 13.95, 9.85], [14.89, 2.12, 3.65], [6.11, 7.1, 7.69], [8.45, 9.45, 4.02], [1.3, 2.06, 13.2], [5.19, 3.19, 6.91], [5.8, 7.0, 1.5], [13.9, 13.17, 4.46], [14.03, 11.61, 14.05], [12.89, 4.87, 13.27], [12.81, 8.44, 4.0], [5.62, 2.41, 0.87], [1.51, 6.0, 13.58], [10.44, 6.44, 7.13], [8.31, 0.7, 12.79], [14.46, 14.63, 0.91], [6.79, 12.91, 1.08], [10.78, 11.02, 1.0], [9.01, 11.53, 12.85], [2.91, 14.46, 2.44], [11.43, 10.11, 7.03], [14.58, 5.6, 5.79], [9.95, 6.85, 0.91], [13.82, 13.17, 8.68], [14.72, 4.22, 1.92], [11.71, 4.12, 4.16], [3.92, 14.54, 6.64], [11.78, 8.43, 12.83], [2.72, 7.88, 10.82], [6.27, 1.17, 3.98], [9.79, 13.35, 9.34], [2.96, 3.43, 1.31]]}}, "density": {"method": "The volume that VASP's r²SCAN+rVV10 gave after the learned potential's quench.", "known_error": "It was about 4% under the measured density in 32 chalcogenide glasses and films.", "g_per_cm3": 5.68}, "thermal_conductivity": {"method": "Calculated by the harmonic theory of Allen and Feldman, in r²SCAN+rVV10 without spin, by our plane-wave PAW DFT code. That relaxed the cell's atoms again at its volume, to 0.003 eV/Å, and found its force constants by perturbation theory, at 300 eV and Γ. They were interpolated to 4×4×4 wavevectors. The long-ranged forces of the Born charges are left out in this cell, where the filled and empty levels at that k-point, which may be a defect's, lie within 0.5 eV, and the levels there are smeared by 0.05 eV. A mode's diffusivity sums its couplings to the others by the heat flux, and we gave that sum's delta function a Gaussian's standard deviation of 0.29 meV, which is four spacings of the lower half of the modes. The modes have Bose–Einstein statistics, and the structure is frozen at every temperature. Anharmonicity, the long free paths of sound waves, any electrons' heat and a film's interfaces are left out.", "known_error": "It usually reads low, and it failed its check on changes. For about 35 chalcogenide glasses and films at room temperature, it gave a median of about 0.75 of the measured value, and 0.6 to 1.15 for eight in ten. Most bulk selenides read about 0.7, as did Ge₂Sb₂Te₅, the best-measured film, while one laboratory's films and two Te-rich glasses mostly read high. It followed the changes among bulk Ge–Ga–Se glasses, but among like tellurides it did worse than assuming none. Other temperatures are unchecked, and many such glasses soften or crystallise below 600 K.", "cautions": ["Some of these results are doubtful; see the notes after them."], "at_300_k_w_per_m_k": 0.155, "along_x_y_and_z_at_300_k_w_per_m_k": [0.158, 0.142, 0.165], "by_temperature_w_per_m_k": {"100 K": 0.146, "150 K": 0.151, "200 K": 0.153, "250 K": 0.154, "300 K": 0.155, "400 K": 0.156, "500 K": 0.156, "600 K": 0.156}, "notes_on_the_results": {"cautions": ["In this cell, some interpolated modes away from Γ are imaginary, and are left out."]}}, "run_times": ["r²SCAN+rVV10 relaxation, perturbation theory and Allen–Feldman sums in our DFT code (100 atoms): 3,056 s on 16 vCPUs (AMD EPYC)."]}